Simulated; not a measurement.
{"material": "amorphous Ge₁₄Te₈₆", "nominal_atomic_percent": {"Ge": 14.0, "Te": 86.0}, "how_its_cells_were_made": "A learned potential (a NEP) cooled 6 melts of about 100 atoms (starting temperature 1200 K) at 0.7 K/ps, under 0.3 GPa, and another, PET-MAD, annealed them. VASP, in r²SCAN+rVV10 without spin, then relaxed each glass's atoms and volume at 0 K. The melts were cooled under a load, which was chosen to bring six trial glasses near their measured densities. So fast a quench leaves more disorder than a real glass has, and the composition may really crystallise or unmix.", "cell": "Number 1 of 6. One cell's values scatter about the glass's.", "atoms_in_the_cell": {"Ge": 14, "Te": 86}, "structure": {"method": "A learned potential's quench, last relaxed in r²SCAN+rVV10 by our DFT code.", "cubic_cell_side_angstrom": 15.257, "positions_angstrom": {"Ge": [[12.44, 13.91, 9.66], [10.36, 9.49, 14.31], [8.14, 4.4, 13.68], [6.27, 9.69, 11.92], [4.74, 0.6, 10.18], [4.89, 9.69, 6.71], [9.47, 0.82, 0.39], [14.42, 12.08, 14.99], [4.4, 13.53, 5.54], [1.46, 14.56, 7.58], [5.57, 10.64, 2.99], [6.45, 2.96, 1.69], [13.82, 8.67, 14.72], [10.08, 4.27, 2.11]], "Te": [[12.74, 6.82, 6.37], [9.4, 8.23, 3.06], [0.06, 0.05, 2.5], [0.46, 6.13, 3.03], [14.13, 0.12, 5.12], [12.26, 2.93, 3.87], [7.32, 0.07, 5.29], [6.3, 8.22, 9.75], [8.82, 5.29, 8.48], [12.67, 9.02, 2.72], [6.76, 14.41, 11.34], [12.6, 10.26, 8.59], [11.46, 14.58, 12.04], [5.87, 4.81, 12.44], [2.37, 6.8, 14.22], [4.62, 8.13, 2.6], [12.79, 4.52, 9.64], [12.58, 9.78, 5.77], [8.65, 9.36, 5.48], [1.41, 14.08, 12.02], [12.24, 7.32, 9.23], [5.96, 2.46, 6.75], [8.62, 14.84, 9.2], [2.35, 2.81, 8.74], [3.3, 0.95, 12.45], [14.97, 12.05, 2.32], [8.8, 12.83, 2.68], [2.05, 3.66, 11.37], [10.9, 12.61, 5.71], [0.45, 8.12, 11.05], [3.58, 5.05, 1.47], [5.57, 14.2, 3.27], [12.03, 0.31, 0.65], [3.46, 11.04, 4.84], [11.72, 11.77, 14.77], [0.89, 5.78, 9.68], [8.73, 3.3, 6.63], [8.4, 13.72, 0.11], [6.34, 13.74, 7.48], [15.09, 14.54, 14.3], [14.99, 13.04, 6.35], [8.02, 10.14, 0.12], [1.12, 11.18, 9.42], [10.28, 0.05, 6.43], [8.42, 1.79, 13.44], [5.12, 12.69, 14.11], [15.07, 6.25, 15.19], [6.27, 7.76, 5.53], [10.53, 12.2, 8.94], [10.98, 7.07, 15.22], [10.07, 9.28, 11.72], [2.88, 0.48, 5.77], [0.84, 8.95, 6.93], [12.97, 6.2, 3.26], [0.2, 0.92, 9.22], [3.18, 8.57, 8.39], [3.11, 9.08, 0.39], [3.07, 13.23, 9.18], [13.38, 7.36, 12.32], [3.87, 12.11, 1.35], [10.37, 5.52, 12.86], [4.82, 3.74, 3.61], [3.99, 11.0, 12.25], [8.72, 1.91, 2.71], [1.92, 3.05, 0.31], [14.26, 12.34, 10.91], [11.56, 12.53, 2.91], [3.24, 0.9, 1.4], [9.33, 5.61, 4.32], [6.27, 2.99, 10.38], [12.52, 1.86, 11.94], [14.7, 2.75, 2.42], [3.49, 5.82, 5.81], [4.77, 4.69, 8.2], [7.58, 5.22, 0.84], [12.66, 0.83, 7.89], [13.08, 2.54, 14.72], [0.54, 10.33, 13.69], [8.26, 11.37, 11.62], [6.78, 8.14, 13.96], [10.19, 3.6, 10.32], [0.25, 9.38, 2.63], [12.62, 3.74, 6.69], [5.49, 1.4, 15.08], [6.7, 10.74, 8.35], [0.63, 6.24, 6.16]]}}, "density": {"method": "The volume that VASP's r²SCAN+rVV10 gave after the learned potential's quench.", "known_error": "It was about 4% under the measured density in 32 chalcogenide glasses and films.", "g_per_cm3": 5.61}, "thermal_conductivity": {"method": "Calculated by the harmonic theory of Allen and Feldman, in r²SCAN+rVV10 without spin, by our plane-wave PAW DFT code. That relaxed the cell's atoms again at its volume, to 0.003 eV/Å, and found its force constants by perturbation theory, at 300 eV and Γ. They were interpolated to 4×4×4 wavevectors. The long-ranged forces of the Born charges are left out in this cell, where the filled and empty levels at that k-point, which may be a defect's, lie within 0.5 eV, and the levels there are smeared by 0.05 eV. A mode's diffusivity sums its couplings to the others by the heat flux, and we gave that sum's delta function a Gaussian's standard deviation of 0.26 meV, which is four spacings of the lower half of the modes. The modes have Bose–Einstein statistics, and the structure is frozen at every temperature. Anharmonicity, the long free paths of sound waves, any electrons' heat and a film's interfaces are left out.", "known_error": "It usually reads low, and it failed its check on changes. For about 35 chalcogenide glasses and films at room temperature, it gave a median of about 0.75 of the measured value, and 0.6 to 1.15 for eight in ten. Most bulk selenides read about 0.7, as did Ge₂Sb₂Te₅, the best-measured film, while one laboratory's films and two Te-rich glasses mostly read high. It followed the changes among bulk Ge–Ga–Se glasses, but among like tellurides it did worse than assuming none. Other temperatures are unchecked, and many such glasses soften or crystallise below 600 K.", "cautions": ["Some of these results are doubtful; see the notes after them."], "at_300_k_w_per_m_k": 0.146, "along_x_y_and_z_at_300_k_w_per_m_k": [0.138, 0.139, 0.16], "by_temperature_w_per_m_k": {"100 K": 0.138, "150 K": 0.143, "200 K": 0.144, "250 K": 0.145, "300 K": 0.146, "400 K": 0.146, "500 K": 0.146, "600 K": 0.146}, "notes_on_the_results": {"cautions": ["In this cell, some interpolated modes away from Γ are imaginary, and are left out.", "It had an imaginary mode of 5.5 cm⁻¹ at Γ, and was pushed along that and relaxed again."]}}, "run_times": ["r²SCAN+rVV10 relaxation, perturbation theory and Allen–Feldman sums in our DFT code (100 atoms): 7,110 s on 16 vCPUs (AMD EPYC)."]}